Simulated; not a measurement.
{"formula": "La5Sn3C", "space_group": "P6_3/mcm", "property": "orbital make-up of the electronic states", "method": {"name": "r²SCAN, with Löwdin's projections of the states", "program": "our DFT code", "known_error": "In our tests on 61 crystals, our DFT code and VASP agreed within 0.05 eV on a centre and 1 point on a share nine times in ten, but another choice of orbitals often changes a share by 10 to 60% of itself, and typically moves a centre by 0.1 eV, or by 0.3 for an early metal's d and 0.7 for a metal's p."}, "notes": ["Our DFT code projects the states on free atoms' orbitals, made orthogonal by Löwdin's method, and our own script averages over energy, so counts and shares are approximate.", "A shell's centre is the mean energy of the middle 80% of its filled states, over all its element's atoms, and its marks are the means around their 10% and 90% points. Its count includes its share of the bonds, so a formally empty shell has one too.", "Energies are from the Fermi level, and states are counted down to −12 eV, or −17 for La 5d, Sn 5s, Sn 5p and C 2p. A shell may have gaps between its marks, so its centre is a mean and needn't be a level. Weight in a distant band can pull a mark far out, and the centre too.", "Densities of states are of both spins, and are converged to about 5%, except beside narrow peaks and in dips. Those at the Fermi level are averaged over about 0.1 eV, so beside a steep edge they take in its tail.", "The rest of the states lies in shells that aren't named, such as most elements' outer s, or in no orbital, as between the atoms. Most metals' empty p shells aren't projected on, so their neighbours' counts and shares take in part of that weight.", "The d shell of La is wide enough to take in part of the neighbours' states, so its weight in the filled states and at the Fermi level can be too high.", "The f shell of La is empty in the free atom, so its count is mixed in from other states, and its weight in the filled states and at the Fermi level depends much on the projection.", "These states are calculated without spin–orbit coupling, which would split Sn 5p."], "caution": "The crystal's structure or ground state is in some doubt; see the notes after the results.", "values": {"filled_shells": {"La 5d": {"electrons_per_atom": 1.9, "centre_eV": null, "lower_mark_eV": null, "upper_mark_eV": -0.3}, "La 4f": {"electrons_per_atom": 0.2, "centre_eV": -1.02, "lower_mark_eV": -3.6, "upper_mark_eV": -0.2}, "Sn 5s": {"electrons_per_atom": 1.4, "centre_eV": -6.7, "lower_mark_eV": -7.2, "upper_mark_eV": -5.5}, "Sn 5p": {"electrons_per_atom": 3.0, "centre_eV": -1.33, "lower_mark_eV": -2.5, "upper_mark_eV": -0.3}, "C 2p": {"electrons_per_atom": 3.2, "centre_eV": -1.42, "lower_mark_eV": -2.3, "upper_mark_eV": -0.6}}, "states_at_the_fermi_level_per_eV_per_atom": 0.74, "mean_states_per_eV_per_atom_in_ranges_from_the_fermi_level": {"−1.5 to 0 eV": 1.03, "−0.3 to 0 eV": 0.82, "0 to 0.3 eV": 0.55, "0 to 1.5 eV": 0.71}, "shares_at_the_fermi_level_percent": {"La 5d": 51, "Sn 5p": 33, "La 4f": 6, "C 2p": 6, "the rest": 4}, "states_at_the_fermi_level_per_eV_per_atom_of_its_element": {"La 5d": 0.68, "La 4f": 0.082, "Sn 5s": 0.009, "Sn 5p": 0.73, "C 2p": 0.37}}, "structure": {"cell": {"a": 9.503, "c": 7.036}, "sites": [["La", "4d", "1/3", "2/3", 0], ["La", "6g", 0.2126, 0, 0.25], ["Sn", "6g", 0.5858, 0, 0.25], ["C", "2b", 0, 0, 0]], "relaxed_in": "r²SCAN", "starting_structure": "a calculated one from the Materials Project"}, "ground_state": {"method": "r²SCAN", "program": "our DFT code", "energy_above_hull_meV_per_atom": 47, "magnetic_order": "ferromagnetic"}, "notes_on_the_results": {"notes": ["Part of La 5d lies far down, among the s bands, which pull its lower mark down to −6.4 eV, and can pull its centre too, which comes out at −1.80 eV, so neither is given as a value.", "Within 1.5 eV of the Fermi level the density of states, per eV and atom and averaged over about 0.1 eV, is highest (1.87) at −1.40 eV. It stays above half of that from −1.68 to −0.88 eV, which reaches beyond those 1.5 eV. Within 1.5 eV of the Fermi level it is lowest (0.40) at +0.30 eV.", "The remaining notes are on the crystal's structure and ground state.", "DFT often gives a metal weak moments that the real one lacks, so this one's may not be real."]}, "run_times": {"this_property": ["Our DFT code, r²SCAN single point with density of states (18 atoms, 5×5×5 k-mesh, 640-point k-mesh for the density of states, spin-polarised): 80 s on 16 vCPUs (AMD EPYC)."]}}